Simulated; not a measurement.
{"formula": "Cs3KNp2Te6", "space_group": "C2/m", "property": "orbital make-up of the electronic states", "method": {"name": "r²SCAN+rVV10, with Löwdin's projections of the states", "program": "our DFT code", "known_error": "In our tests on 61 crystals, our DFT code and VASP agreed within 0.05 eV on a centre and 1 point on a share nine times in ten, but another choice of orbitals often changes a share by 10 to 60% of itself, and typically moves a centre by 0.1 eV, or by 0.3 for an early metal's d and 0.7 for a metal's p."}, "notes": ["Our DFT code projects the states on free atoms' orbitals, made orthogonal by Löwdin's method, and our own script averages over energy, so counts and shares are approximate.", "A shell's centre is the mean energy of the middle 80% of its filled states, over all its element's atoms, and its marks are the means around their 10% and 90% points. Its count includes its share of the bonds, so a formally empty shell has one too.", "Energies are from the valence-band top, and states are counted down to −12 eV, or −17 for Cs 5p, K 3p, Np 6d, Te 5s and Te 5p. A shell may have gaps between its marks, so its centre is a mean and needn't be a level. Weight in a distant band can pull a mark far out, and the centre too.", "In reality the 5f states of Np are much changed by spin–orbit coupling and by correlation, which are left out, so their figures are only a rough guide.", "The shares of the highest filled and the lowest empty state are means over any states that are degenerate with them. Those within 0.3 eV can differ, since a flatter band nearby can outweigh that state.", "The rest of the states lies in shells that aren't named, such as most elements' outer s, or in no orbital, as between the atoms. Most metals' empty p shells aren't projected on, so their neighbours' counts and shares take in part of that weight.", "The empty d shell of Cs isn't projected on, so the other atoms' shares take in part of that weight.", "The d shell of Np is wide enough to take in part of the neighbours' states, so its weight in the filled states can be too high.", "These states are calculated without spin–orbit coupling, which would split Cs 5p and Te 5p.", "The remaining notes are on the crystal's structure and ground state.", "A partly filled 5f shell has several states in r²SCAN, and a calculation can end in one that is up to 0.1 eV per atom above the lowest, with another gap and another ranking of the magnetic orders.", "The ground state's moments on neptunium are the spins alone, without the orbital moments that spin–orbit coupling brings. The real moments on neptunium, and their order, may be quite different, or they may vanish.", "With moments on an open 5f shell, the gap in r²SCAN+rVV10 was typically one to two thirds of HSE06's in our tests, both without spin–orbit coupling, which may narrow them.", "With spin–orbit coupling a gap in r²SCAN+rVV10 is usually too narrow, so it needn't be nearer the real one than the gap without.", "r²SCAN+rVV10 can choose the wrong magnetic order, or give one to a crystal that really has none."], "caution": "The crystal's structure or ground state is in some doubt; see the notes after the results.", "values": {"filled_shells": {"Cs 5p": {"electrons_per_atom": 6.0, "centre_eV": -8.37, "lower_mark_eV": -8.8, "upper_mark_eV": -8.2}, "K 3p": {"electrons_per_atom": 6.0, "centre_eV": -13.02, "lower_mark_eV": -13.0, "upper_mark_eV": -13.0}, "Np 6d": {"electrons_per_atom": 2.3, "centre_eV": null, "lower_mark_eV": null, "upper_mark_eV": -0.8}, "Np 5f": {"electrons_per_atom": 4.0, "centre_eV": -0.81, "lower_mark_eV": -1.3, "upper_mark_eV": -0.3}, "Te 5s": {"electrons_per_atom": 1.7, "centre_eV": -9.72, "lower_mark_eV": -10.1, "upper_mark_eV": -8.8}, "Te 5p": {"electrons_per_atom": 4.7, "centre_eV": -1.14, "lower_mark_eV": -2.2, "upper_mark_eV": -0.3}}, "shares_within_0.3_eV_of_the_valence_band_top_percent": {"Te 5p": 72, "Np 5f": 23, "Np 6d": 2, "the rest": 3}, "shares_within_0.3_eV_of_the_conduction_band_bottom_percent": {"Np 5f": 81, "Te 5p": 14, "Np 6d": 2, "Te 5s": 1, "the rest": 2}, "shares_of_the_highest_filled_state_percent": {"Te 5p": 70, "Np 5f": 26, "Np 6d": 2, "the rest": 2}, "shares_of_the_lowest_empty_state_percent": {"Np 5f": 88, "Te 5p": 6, "Np 6d": 4, "Te 5s": 1, "the rest": 2}}, "structure": {"cell": {"a": 8.115, "b": 14.001, "c": 9.187, "beta": 106.92}, "sites": [["Cs", "2a", 0, 0, 0], ["Cs", "4g", 0, 0.3497, 0], ["K", "2d", 0, 0.5, 0.5], ["Np", "4h", 0, 0.1683, 0.5], ["Te", "4i", 0.1949, 0, 0.6882], ["Te", "8j", 0.2484, 0.1853, 0.3022]], "relaxed_in": "r²SCAN+rVV10", "starting_structure": "a calculated one from the Alexandria database"}, "ground_state": {"method": "r²SCAN+rVV10", "program": "our DFT code", "energy_above_hull_meV_per_atom": 5, "magnetic_order": "antiferromagnetic"}, "notes_on_the_results": {"notes": ["Part of Np 6d lies far down, among the s bands, which pull its lower mark down to −9.7 eV, and can pull its centre too, which comes out at −2.46 eV, so neither is given as a value.", "The highest energy at which Cs 5p holds most of the states is −7.99 eV, and the next band begins 5.25 eV above that. The highest energy at which K 3p holds most of the states is −12.99 eV, and the next band begins 2.50 eV above that.", "The remaining notes are on the crystal's structure and ground state.", "The ground state's band edges weren't searched for again with spin–orbit coupling, so its gap with that may be too wide."]}, "run_times": {"this_property": ["Our DFT code, r²SCAN+rVV10 single point with density of states (24 atoms, 36 k-points, 210-point k-mesh for the density of states, spin-polarised): 20 min on 16 vCPUs (Intel Xeon)."]}}